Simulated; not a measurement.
{"material": "Nb₃Ga on c-BN(001)", "family": "contacts to nitride semiconductors", "design": {"semiconductor": "c-BN", "face": "(001)", "contact": "Nb3Ga"}, "name": "Nb₃Ga on c-BN(001)", "semiconductor": "c-BN", "semiconductor_face": "(001)", "contact": "Nb3Ga", "contact_structure": "relaxed from COD 1522559", "contact_space_group": "Pm-3n", "spin": "none, so any magnetic order is left out", "terminating_element": null, "segregated_element": null, "method": "Periodic cells of alternating semiconductor and contact, each with two interfaces and its own orientation of the contact, which takes the strain. The learned potential PET-MAD chose each cell's endings and arrangement. Our DFT code then relaxed all but the semiconductor's middle in r²SCAN (PAW, 480 eV). A barrier joins r²SCAN's Fermi level to the bulk's HSE06 band edges through the electrostatic potential in that middle, with spin–orbit coupling in the valence edge. It and the interface energy are means of the cell's two interfaces. The interface energy is against the bulk semiconductor and the strained contact, whose strain energy is the learned potential's, at the chemical potentials given, which are in the middle of any range that is left free, and against the pure element for any added atoms. That with no reservoir has each cell at the potentials that favour it least, of those that the two crystals allow. A relaxation has settled once its forces are under 0.12 eV/Å and the next step promises under 0.03 eV, or once they are under 0.35 eV/Å and two steps have gained under 0.03 eV.", "check_against_measurements": {"summary": "This method failed its comparison with measurements on such contacts. Against published electron barriers of 13 contacts on GaN and AlN, it was 1.16 eV off (root mean square), though studies of n-type and p-type layers differ by more than that among themselves. Within one study, the difference between two contacts was 1.00 eV off, which is worse than the 0.42 eV of predicting none. AlGaN₂, BN, most compounds and interface energies are unchecked. That comparison came before the search was made to favour stoichiometric faces, and a rerun of most of its cases was still worse than predicting none. The calculated gaps of GaN and AlN are 3.15 and 5.61 eV, against a measured 3.43 (Liu et al., MRS Proceedings) and 6.02 (Physical Review B 82, 075208, 2010). So these values are this method's, and aren't known to be a real contact's.", "properties": {}}, "notes": ["with one cell, the barrier is that of the arrangement found, and another search could give a different one", "every interface is clean and at 0 K; the search lets the outer 3 to 4 Å of each crystal mix, which for a reactive metal can take up most or all of the contact, as that may be only 11 Å thick", "the search is short and can miss the lowest arrangement, and the barriers have no image lowering or band bending", "the k-mesh is shifted to leave out the zone's centre, so states at a band's very edge aren't sampled; a negative barrier means that the Fermi level lies in the band, and its size is rough", "VASP supplied the band edges' small steps from the k-mesh to the true extrema, and the spin–orbit shift", "in choosing the cells, any more or less N than a stoichiometric face has was priced at whichever end of the semiconductor's range of chemical potentials favours it least"], "electron_barrier_eV": 3.79, "hole_barrier_eV": 1.99, "hse06_band_gap_eV": 5.78, "interface_energy_J_per_m2": 3.05, "interface_energy_with_no_reservoir_J_per_m2": 3.05, "values_are": "means over the cells", "cells_without_a_result": 0, "barrier_standard_error_eV": 0.63, "barrier_standard_error_is": "from the difference between a cell's two interfaces", "chemical_potentials_against_the_elements_eV": {"B": -1.32, "N": -1.32, "Nb": -0.16, "Ga": -0.47}, "cells": [{"contact_face": "(100)", "contact_strains_percent": [-1.0, -1.0], "area_angstrom2": 26.1, "formula": "B36Ga5N36Nb15", "electron_barrier_eV": 3.79, "hole_barrier_eV": 1.99, "interface_energy_J_per_m2": 3.05, "rough_electron_barriers_at_the_semiconductors_upper_and_lower_faces_from_the_field_in_its_middle_eV": [3.16, 4.43], "k_mesh": [6, 6, 1], "largest_force_eV_per_angstrom": 0.173, "relaxation_settled": true, "thickest_mixed_layer_angstrom": 0.0, "contact_atoms": 20, "contact_atoms_over_3.6_angstrom_from_the_semiconductors": 12, "structure_from_the_learned_potential": {"lattice_angstrom": [[5.11, 0.0, 0.0], [0.0, 5.11, 0.0], [-0.001, -2.549, 29.479]], "species": ["Nb", "Nb", "Ga", "Nb", "Ga", "Nb", "Nb", "B", "B", "N", "N", "N", "N", "B", "B", "B", "B", "N", "N", "N", "N", "B", "B", "B", "B", "N", "N", "N", "N", "B", "B", "B", "B", "N", "N", "N", "N", "B", "B", "B", "B", "N", "N", "N", "N", "B", "B", "B", "B", "N", "N", "N", "N", "B", "B", "B", "B", "N", "N", "N", "N", "B", "B", "B", "B", "N", "N", "N", "N", "B", "B", "B", "B", "N", "N", "N", "N", "B", "B", "Nb", "Nb", "Nb", "Ga", "Nb", "Ga", "Nb", "Nb", "Nb", "Ga", "Nb", "Nb", "Nb"], "cartesian_positions_angstrom": [[3.836, 3.818, -10.981], [3.832, 1.294, -10.977], [1.278, 2.553, -10.752], [1.276, 5.111, -9.331], [3.831, 5.107, -8.71], [2.551, 2.555, -8.078], [0.008, 2.552, -8.077], [0.26, -0.002, -7.119], [2.289, 5.108, -7.12], [0.014, 3.857, -6.31], [2.539, 3.856, -6.311], [2.54, 1.252, -6.312], [0.014, 1.253, -6.31], [3.833, 3.838, -5.438], [3.833, 1.272, -5.438], [1.278, 3.811, -5.408], [1.278, 1.3, -5.408], [3.832, 2.555, -4.525], [3.832, 5.109, -4.506], [1.277, 2.555, -4.5], [1.278, 5.11, -4.499], [2.559, 2.555, -3.613], [2.557, 0.0, -3.611], [5.106, 2.555, -3.613], [5.11, 0.0, -3.611], [2.555, 3.832, -2.71], [2.555, 1.278, -2.71], [5.11, 3.832, -2.71], [5.11, 1.278, -2.71], [3.832, 1.278, -1.807], [3.832, 3.832, -1.807], [1.278, 1.278, -1.807], [1.278, 3.832, -1.807], [3.832, 2.555, -0.903], [3.832, 5.11, -0.903], [1.278, 2.555, -0.903], [1.278, 5.11, -0.903], [0.0, 0.0, 0.0], [0.0, 2.555, 0.0], [2.555, 0.0, 0.0], [2.555, 2.555, 0.0], [0.0, 1.278, 0.903], [0.0, 3.832, 0.903], [2.555, 1.278, 0.903], [2.555, 3.832, 0.903], [1.278, 3.832, 1.807], [1.278, 1.278, 1.807], [3.832, 3.832, 1.807], [3.832, 1.278, 1.807], [1.278, 5.11, 2.71], [1.278, 2.555, 2.71], [3.832, 5.11, 2.71], [3.832, 2.555, 2.71], [2.555, 2.555, 3.609], [2.554, -0.0, 3.605], [0.001, 2.556, 3.608], [0.003, 0.001, 3.604], [0.002, 3.838, 4.511], [2.554, 3.837, 4.511], [0.002, 1.273, 4.511], [2.553, 1.272, 4.512], [3.834, 3.845, 5.402], [3.834, 1.265, 5.402], [1.278, 3.837, 5.409], [1.278, 1.274, 5.409], [3.834, 2.555, 6.275], [1.278, 2.555, 6.309], [3.833, 5.11, 6.327], [1.277, 5.11, 6.33], [2.588, 2.555, 7.18], [5.08, 2.554, 7.183], [2.522, 5.11, 7.247], [0.034, 5.109, 7.249], [2.602, 3.81, 8.123], [2.601, 1.299, 8.121], [5.067, 1.298, 8.127], [5.067, 3.811, 8.126], [3.831, 1.14, 8.939], [3.832, 3.968, 8.941], [1.285, 2.554, 9.318], [0.008, 0.004, 10.818], [2.558, 5.111, 10.837], [3.839, 2.559, 10.851], [1.276, 2.56, 12.035], [1.278, 5.112, 13.353], [3.834, 1.272, 13.378], [3.833, 3.848, 13.38], [1.277, 2.557, 14.684], [3.834, 2.56, 15.968], [2.548, 5.114, 15.997], [0.012, 5.113, 16.002], [1.278, 2.559, 17.332]]}, "structure_relaxed_in_r2scan": {"lattice_angstrom": [[5.11, 0.0, 0.0], [0.0, 5.11, 0.0], [-0.003, -2.548, 29.502]], "species": ["Nb", "Nb", "Ga", "Nb", "Ga", "Nb", "Nb", "B", "B", "N", "N", "N", "N", "B", "B", "B", "B", "N", "N", "N", "N", "B", "B", "B", "B", "N", "N", "N", "N", "B", "B", "B", "B", "N", "N", "N", "N", "B", "B", "B", "B", "N", "N", "N", "N", "B", "B", "B", "B", "N", "N", "N", "N", "B", "B", "B", "B", "N", "N", "N", "N", "B", "B", "B", "B", "N", "N", "N", "N", "B", "B", "B", "B", "N", "N", "N", "N", "B", "B", "Nb", "Nb", "Nb", "Ga", "Nb", "Ga", "Nb", "Nb", "Nb", "Ga", "Nb", "Nb", "Nb"], "cartesian_positions_angstrom": [[3.848, 3.829, -10.981], [3.841, 1.277, -10.981], [1.289, 2.553, -10.785], [1.286, 5.108, -9.347], [3.842, 5.108, -8.704], [2.578, 2.555, -8.057], [-0.005, 2.552, -8.058], [0.278, -0.0, -7.104], [2.295, 5.109, -7.104], [0.023, 3.864, -6.314], [2.549, 3.865, -6.312], [2.546, 1.244, -6.312], [0.025, 1.244, -6.314], [3.842, 3.839, -5.443], [3.841, 1.269, -5.445], [1.285, 3.803, -5.412], [1.284, 1.301, -5.409], [3.834, 2.554, -4.534], [3.838, 5.11, -4.512], [1.28, 2.553, -4.506], [1.282, 5.105, -4.502], [2.561, 2.555, -3.618], [2.559, -0.0, -3.614], [5.108, 2.555, -3.617], [5.116, -0.0, -3.612], [2.555, 3.832, -2.71], [2.555, 1.278, -2.71], [5.11, 3.832, -2.71], [5.11, 1.278, -2.71], [3.832, 1.278, -1.807], [3.832, 3.832, -1.807], [1.278, 1.278, -1.807], [1.278, 3.832, -1.807], [3.832, 2.555, -0.903], [3.832, 5.11, -0.903], [1.278, 2.555, -0.903], [1.278, 5.11, -0.903], [0.0, 0.0, 0.0], [0.0, 2.555, 0.0], [2.555, 0.0, 0.0], [2.555, 2.555, 0.0], [0.0, 1.278, 0.903], [0.0, 3.832, 0.903], [2.555, 1.278, 0.903], [2.555, 3.832, 0.903], [1.278, 3.832, 1.807], [1.278, 1.278, 1.807], [3.832, 3.832, 1.807], [3.832, 1.278, 1.807], [1.278, 5.11, 2.71], [1.278, 2.555, 2.71], [3.832, 5.11, 2.71], [3.832, 2.555, 2.71], [2.554, 2.555, 3.609], [2.554, -0.001, 3.607], [0.002, 2.556, 3.612], [0.001, 0.004, 3.61], [0.005, 3.839, 4.513], [2.55, 3.835, 4.51], [0.002, 1.277, 4.517], [2.553, 1.274, 4.51], [3.832, 3.847, 5.404], [3.831, 1.265, 5.406], [1.279, 3.833, 5.414], [1.28, 1.278, 5.416], [3.834, 2.556, 6.277], [1.28, 2.558, 6.32], [3.834, 5.111, 6.328], [1.279, 5.109, 6.33], [2.598, 2.558, 7.186], [5.072, 2.555, 7.185], [2.522, 5.112, 7.247], [0.036, 5.11, 7.247], [2.604, 3.823, 8.126], [2.606, 1.293, 8.124], [5.066, 1.29, 8.124], [5.065, 3.82, 8.124], [3.836, 1.111, 8.947], [3.835, 4.002, 8.948], [1.278, 2.556, 9.281], [-0.004, 0.002, 10.892], [2.563, 5.112, 10.892], [3.835, 2.557, 10.902], [1.281, 2.558, 12.028], [1.278, 5.112, 13.427], [3.834, 1.291, 13.379], [3.831, 3.825, 13.379], [1.278, 2.557, 14.705], [3.837, 2.559, 15.962], [2.55, 5.117, 16.035], [0.015, 5.11, 16.06], [1.286, 2.56, 17.344]]}}], "run_times": ["structure search with the learned potential PET-MAD (92 atoms): 507 s on 16 vCPUs (Intel Xeon).", "r²SCAN relaxation in our DFT code (92 atoms): 99 s on 16 vCPUs (AMD EPYC).", "r²SCAN single point in our DFT code (92 atoms): 223 s on 16 vCPUs (Intel Xeon)."]}